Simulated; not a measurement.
{"formula": "LaMgPH2", "space_group": "P4mm", "property": "Bader charges", "method": {"name": "r²SCAN, with Bader's analysis of the density", "program": "our DFT code", "known_error": "In our tests on over 100 crystals, our DFT code's and VASP's mean charges of an element differed by 0.01 e in the median, and by about 0.3 e at most, in perchlorates, where our DFT code's match a calculation with all the electrons."}, "notes": ["A Bader charge is not an oxidation state: in a salt it's usually smaller, and in an alloy it also counts how the atoms share the space.", "Our own script averages the atoms' charges, and gives any maximum of the density on a bond between two like atoms of a non-metal or metalloid to those atoms.", "The remaining notes are on the crystal's structure and ground state.", "The gap in r²SCAN is typically 20 to 30% too narrow, by our tests."], "structure": {"cell": {"a": 4.027, "c": 5.356}, "sites": [["La", "1a", 0, 0, 0], ["Mg", "1b", 0.5, 0.5, 0.3844], ["P", "1b", 0.5, 0.5, 0.8561], ["H", "2c", 0.5, 0, 0.3025]], "relaxed_in": "r²SCAN", "starting_structure": "a calculated one from the Alexandria database"}, "values": {"mean_charges_e": {"La": 1.73, "Mg": 1.65, "P": -1.82, "H": -0.78}, "mean_basin_volumes_Å3": {"La": 22.1, "Mg": 6.3, "P": 33.6, "H": 12.4}}, "ground_state": {"method": "r²SCAN", "program": "our DFT code", "energy_above_hull_meV_per_atom": 74, "magnetic_order": "none"}, "run_times": {"this_property": ["Our DFT code, r²SCAN single point with Bader charges (5 atoms, 567 k-points): 9 s on 4 vCPUs (Intel Xeon)."]}}